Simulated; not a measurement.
{"formula": "CsCdScO3", "space_group": "Cmcm", "property": "relaxed structure and formation energy", "method": {"name": "r²SCAN", "program": "dft", "known_error": "On oxides and halides in our tests, it missed measured formation enthalpies by 0.07 eV per atom and volumes by 1% on average. Its competing phases and elements may have used any of our builds. Put on one zero, their energies agreed within 0.13 meV per atom in nine of ten, but about one magnetic run in fifty ended in another state."}, "notes": ["A learned potential took the relaxation's first steps, and DFT finished it. No distortion of lower symmetry was looked for, except any that an order of spins or orbitals brings, so the crystal may be unstable against one.", "The hull is built from a list of measured and predicted phases of these elements, in the same method. Most of those were relaxed by a learned potential and then loosely by DFT, which in a few left the potential's cell as it was.", "In our tests the cohesive energies of 22 transition metals missed by 0.4 eV per atom on average, and a compound carries its elements' errors in proportion.", "A label such as O1 counts that element's sites, in the structure's order.", "The formation energy is relative to bcc Cs, hcp Cd, hcp Sc (ferromagnetic in r²SCAN, unlike the real metal; the moments lower that metal by about 40 meV per Sc atom) and O₂ molecules.", "Our list of phases has no other structure of this formula, so none was compared.", "The gap in r²SCAN is typically 20 to 30% too narrow, by our tests."], "values": {"formation_energy_eV_per_atom": -2.354, "energy_above_hull_meV_per_atom": 10, "cohesive_energy_eV_per_atom": 4.74, "band_gap_eV": 3.07, "gap_is_direct": false, "least_direct_gap_eV": 3.17, "density_g_per_cm3": 5.69, "volume_Å3_per_atom": 16.45, "magnetic_order": "none", "dimensions_of_bonding": 3, "is_polar": false, "nearest_neighbours_Å": {"Sc–O": 1.92, "Cd–O": 2.19, "Cs–O": 2.98}, "neighbours": {"Cs": "12 O (4 at 2.98, 4 at 3.48 and 4 at 3.52 Å), 5 Cd (2 at 3.51, 1 at 3.54 and 2 at 3.61 Å) and 5 Sc (1 at 3.53, 2 at 3.62 and 2 at 3.70 Å) [distorted CsO₁₂ cuboctahedron]", "Cd": "5 O (1 at 2.19 and 4 at 2.33 Å) [CdO₅ square pyramid]", "Sc": "5 O (1 at 1.92 and 4 at 2.13 Å) [ScO₅ square pyramid]", "O1": "1 Sc at 1.92 Å, 1 Cd at 2.19 Å (Sc–O–Cd 180°) and 4 Cs at 2.98 Å", "O2": "2 Sc at 2.13 Å, 2 Cd at 2.33 Å and 4 Cs (2 at 3.48 and 2 at 3.52 Å)"}, "shortest_distances_of_other_pairs_Å": {"Sc–Sc": 3.24, "Cd–Sc": 3.33, "Cd–Cd": 3.4}, "lowest_mixture_of_other_formulas": [{"formula": "CsScO2", "space_group": "Pna2_1", "share_of_atoms": 0.667, "formation_energy_eV_per_atom": -2.917, "structure_is_from": "OQMD"}, {"formula": "CdO", "space_group": "Fm-3m", "share_of_atoms": 0.333, "formation_energy_eV_per_atom": -1.257, "structure_is_from": "the Materials Project"}], "energy_above_that_mixture_meV_per_atom": 10}, "structure": {"cell": {"a": 5.956, "b": 11.176, "c": 5.93}, "sites": [["Cs", "4c", 0, 0.2428, 0.25], ["Cd", "4c", 0, 0.926, 0.25], ["Sc", "4c", 0, 0.5587, 0.25], ["O", "4c", 0, 0.7305, 0.25], ["O", "8e", 0.2683, 0, 0]], "relaxed_in": "r²SCAN", "before_relaxation": {"source": "a calculated one from the Alexandria database", "space_group": "Cmcm", "cell": {"a": 6.023, "b": 11.356, "c": 5.992}, "sites": [["Cs", "4c", 0, 0.2433, 0.25], ["Cd", "4c", 0, 0.9256, 0.25], ["Sc", "4c", 0, 0.5593, 0.25], ["O", "4c", 0, 0.7296, 0.25], ["O", "8e", 0.2701, 0, 0]]}}, "notes_on_the_results": {"notes": ["Through its 5 O, Cd shares edges with 2 Cd and 2 Sc, and corners with 5 Sc. Through its 5 O, Sc shares edges with 2 Cd and 2 Sc, and corners with 5 Cd. That count leaves out Cs.", "No moments survive from a start with parallel spins.", "The band gap is indirect, from a point near k = (0, 1, 0.18) to Γ. The least direct gap lies at Γ. Here k is in the reciprocal axes of the conventional cell."]}, "run_times": {"relaxation_and_ground_state": ["The learned potential PET-MAD, first guess at the structure, which DFT may not use (12 atoms): 11 s on 4 vCPUs (AMD EPYC).", "r²SCAN single point, 2 runs (12 atoms): 19 s (200 k-points) and 20 s (48 k-points, spin-polarised) on 4 vCPUs (Intel Xeon).", "r²SCAN relaxation (12 atoms, 48 k-points, 5 steps): 30 s on 4 vCPUs (Intel Xeon).", "r²SCAN single point with band energies, 2 runs (12 atoms, 48 k-points): 9 s (bands at 19 k-points) and 16 s (bands at 59 k-points) on 4 vCPUs (Intel Xeon).", "Together these used 7.0 vCPU-minutes."]}}